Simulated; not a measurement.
{"formula": "Mn2CuZn12", "space_group": "Pmmm", "property": "magnetic ground state among collinear orders", "method": {"name": "r²SCAN", "program": "dft", "known_error": "On metals of V to Ni other than oxides and halides in our tests, it told rightly whether a magnet has a net moment or is an antiferromagnet in 82 of 96, made strong magnets' net moments 14% too large on average, and gave moments to 13 of 22 that have no magnetic order. Its competing phases and elements may have used any of our builds. Put on one zero, their energies agreed within 0.13 meV per atom in nine of ten, but about one magnetic run in fifty ended in another state."}, "notes": ["The moments are spins alone, and a site's is that within a sphere whose radius is about 0.4 of its atom's shortest bond.", "Plain r²SCAN's moments in the antiferromagnetic metals that we tested were about right where the measured ones are large, but 1 to 2 μB too high where those are about 2 μB or less. Plain r²SCAN also gives moments, small or large, to many metals that have no magnetic order."], "caution": "Some of these results are doubtful; see the notes after them.", "structure": {"cell": {"a": 2.729, "b": 4.197, "c": 19.307}, "sites": [["Mn", "2q", 0, 0, 0.251], ["Cu", "1a", 0, 0, 0], ["Zn", "2r", 0, 0.5, 0.068], ["Zn", "2r", 0, 0.5, 0.4348], ["Zn", "2s", 0.5, 0, 0.1152], ["Zn", "2s", 0.5, 0, 0.3885], ["Zn", "2t", 0.5, 0.5, 0.1885], ["Zn", "2t", 0.5, 0.5, 0.3141]], "relaxed_in": "r²SCAN", "starting_structure": "a calculated one from the Alexandria database"}, "values": {"magnetic_order": "antiferromagnetic", "kind_of_order_is_decided_in_this_method": false, "net_moment_μB_per_formula_unit": 0.0, "site_moments_μB": {"Mn": [3.9, -3.9]}, "list_of_orders": [{"order": "the ground state's order (spins opposed in none of the Mn–Mn pairs at 2.72 Å, all at 4.20 Å, none at 9.64 Å and none at 9.70 Å)", "energy_meV_per_magnetic_atom": -9.9}, {"order": "spins opposed in none of the Mn–Mn pairs at 2.72 Å, none at 4.20 Å, all at 9.64 Å and none at 9.70 Å", "energy_meV_per_magnetic_atom": -6.1}, {"order": "spins opposed in none of the Mn–Mn pairs at 2.72 Å, all at 4.20 Å, all at 9.64 Å and all at 9.70 Å", "energy_meV_per_magnetic_atom": -4.2}, {"order": "spins opposed in none of the Mn–Mn pairs at 2.72 Å, none at 4.20 Å, none at 9.64 Å and all at 9.70 Å", "energy_meV_per_magnetic_atom": -2.2}, {"order": "parallel spins", "energy_meV_per_magnetic_atom": 0}, {"order": "spins opposed in all of the Mn–Mn pairs at 2.72 Å, none at 4.20 Å, all at 9.64 Å and all at 9.70 Å", "energy_meV_per_magnetic_atom": 73}]}, "ground_state": {"method": "r²SCAN", "program": "dft", "energy_above_hull_meV_per_atom": 80}, "notes_on_the_results": {"notes": ["By their coarse meshes of k-points, the list's energies can be several meV off.", "The magnetic order is undecided, since the lowest states are too close to rank with confidence. One of them has a net moment of 7.4 μB per formula unit, and the values are for another. Spins are parallel out to 2.73 Å, and opposed in all of the Mn–Mn pairs at 4.20 Å and in all at 5.01 Å. The spins form alternating (010) layers, 4.2 Å apart.", "This is the lowest state found from 18 collinear starts. The list's distances and energies, per Mn, are from rougher runs with fewer k-points, on the structure relaxed from parallel spins. With the two compared states relaxed and with the full k-points, this state lies 2.2 meV per Mn below parallel spins. The list leaves out further states, from +9.4 up."]}}